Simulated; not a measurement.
{"formula": "Ba2Pd6ZnAs", "space_group": "C2/m", "property": "plasma frequency and Fermi velocity", "method": {"name": "r²SCAN", "program": "The DFT code and BoltzTraP2 26.3.1", "known_error": "In our tests on 28 metals, its plasma frequencies missed the measured ones by 13% in the median and were mostly too high, most of all in the magnets Fe and FeSn, at 1.7 and 2.6 times the measured."}, "notes": ["BoltzTraP2 interpolated the bands from 694 irreducible k-points. The sums over the Fermi surface are at 300 K, without spin–orbit coupling. The plasma frequency is Drude's, unscreened. All electrons are taken to have one mean free path λ, which isn't calculated. Correlations that make electrons heavier are left out."], "values": {"plasma_frequency_eV": 2.32, "rms_fermi_velocity_1e5_m_per_s": 3.38, "resistivity_times_mean_free_path_1e-16_ohm_m2": 34.0, "lowest_plasma_frequency_eV": 1.58, "highest_plasma_frequency_eV": 2.97, "resistivity_times_mean_free_path_along_best_axis_1e-16_ohm_m2": 23.7, "resistivity_times_mean_free_path_along_worst_axis_1e-16_ohm_m2": 62.7}, "structure": {"cell": {"a": 12.176, "b": 5.742, "c": 8.166, "beta": 130.06}, "sites": [["Ba", "4i", 0.2609, 0, 0.8085], ["Pd", "4i", 0.2472, 0, 0.3684], ["Pd", "8j", 0.0282, 0.238, 0.2925], ["Zn", "2a", 0, 0, 0], ["As", "2d", 0, 0.5, 0.5]], "relaxed_in": "r²SCAN", "starting_structure": "a calculated one from the Alexandria database"}, "ground_state": {"method": "r²SCAN", "program": "dft", "energy_above_hull_meV_per_atom": 74, "magnetic_order": "none"}, "notes_on_the_results": {"notes": ["The plasma frequency is 2.97 eV along b, 2.21 at 16° from c and 1.58 at 16° from the normal to the bc plane, with a root mean square of 2.32. On their own k-mesh, these sums have 0.40 states per eV and atom at the Fermi level.", "The resistivity times λ is 23.7 × 10⁻¹⁶ Ω m² along b, 33.3 at 19° from c and 62.7 at 19° from the normal to the bc plane, with a harmonic mean of 34.0."]}, "run_times": {"this_property": ["r²SCAN single point with band energies, 5 runs (10 atoms, 240 k-points): from 14 s (bands at 280 k-points) to 53 s (bands at 320 k-points) on 16 vCPUs, summing to 2.5 min.", "BoltzTraP2, band interpolation and Boltzmann transport, 3 runs (10 atoms, 3 bands): from 5 s (106 irreducible k-points) to 5 s (694 irreducible k-points) on 4 vCPUs (Intel Xeon), summing to 15 s.", "Together these used 42 vCPU-minutes."]}}